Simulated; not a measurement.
{"property": "binding of a point defect to a dislocation", "host": "Ge", "host_structure": "diamond-cubic", "dislocation": "30° Shockley partial", "burgers_vector": "1/6⟨112⟩, 2.32 Å long", "line": "⟨110⟩", "glide_plane": "{111}", "form": "glide set, with its core atoms paired along the line", "defect": "Cr in place of Ge", "series": ["Substitutes for Ge, and its vacancy, at the 30° Shockley partial in Ge, by defect", "Cr in place of Ge at the dislocations of Ge, by dislocation", "Substitutional Cr at the 30° Shockley partial in diamond-cubic elements, by host"], "definition": "The defect's energy in the perfect crystal less that at its best place found at the core, each over the same cell without it, so that a positive value means attraction. The defect is defined by the atoms added and removed, and may take any shape. The main value has the Fermi level at the middle of each method's own gap, and on each side the charge that HSE06 makes stable there, among those found. The cores' own bands keep their filling.", "cell": "A periodic cell of 576 atoms, 16.1 Å long along the line, has two straight dislocations of opposite sign, joined by a ribbon of intrinsic stacking fault. Each lies 19 Å from the nearest other, and the cell was strained to cancel its mean stress, except along the line. One dislocation takes the defect.", "method": "Plane-wave PAW DFT in our DFT code, at 0 K, with no vibrations or spin–orbit coupling. Every run has a cutoff of 330 eV (the middle of its fade, and below the program's default for many elements), with our DFT code's larger frozen core for Ge, and Gaussian smearing of 0.01 eV. r²SCAN relaxed the structures, at its own lattice. The values in HSE06 and a dielectric-dependent r²SCAN hybrid (5.6% exact exchange, which is 1/ε∞ in r²SCAN) are single points on those. Each supercell's energy follows our DFT code's search for lower electronic states, magnetic ones included. The reference is a perfect supercell of 576 atoms with the same length along the line. Forces are under 0.02 eV/Å, at the k-point (¼, ¼, ¼). Charged cells have Kumagai and Oba's correction, with r²SCAN's static permittivity (a mean of 17.7), and the two cells are aligned by the potential at the atoms farthest from the cores. A charge counts only where our own test finds its carriers bound to the defect, and not spread through the cell or along a core. A carrier that only a hybrid's own relaxation would trap is missed.", "search": "At the core the learned potential PET-OMat made 79 relaxations, from unlike sites and from random leaps. At each charge of the main search another learned potential relaxed 59 starts. DFT relaxed 21 structures: the lowest of those and some sites picked for their strain or bonding, and at other charges its own lowest and some with a bond opened, and some for their likeness to the crystal's best. The perfect crystal was searched likewise, with 8 in DFT.", "known_errors": "This kind of calculation missed its small check against measurements. In Si, r²SCAN binds neutral O 44% and neutral B 90% more strongly than measured, and neutral Au 53% more weakly, though measurements average over sites. A weaker check of sites, mostly against images of nitride alloys, passed with 9 of 10: in eight cases in GaN, AlN and diamond (four from one experiment) r²SCAN puts the solute on the observed side of the core, as its size alone would, and in GaN it picks the dislocation that gathers more Al, but not the one that gathers more Mg. Binding energies in other hosts, and the charge levels, are unchecked. In 15 repeats, a cell with 1.8 times the atoms changed r²SCAN's binding by 0.025 eV (3%) on average, and by up to 0.08 eV (20%) for a charged dopant in GaAs. In 5, a longer line changed it by 0.016 eV (1%) on average. In 29 random cases, two searches from different seeds, one twice as wide and neither with exchanges of atoms, gave main values within 0.05 eV in 25. For a vacancy and an interstitial in SiC they differed by 0.6 and 0.7 eV (19 and 66%). In 6 cases the energy at some charge differed by over 0.1 eV, so the other charges and the levels are less sure. On 67 bindings in 14 semiconductors, r²SCAN in VASP differed by 0.024 eV (2%) on average, and at most by 0.18 eV (43%), for Cu in InP. That leaves out five in which VASP ended in another spin state, and those in which it gave no value. In 58 tests of r²SCAN, PBEsol and RPBE on small cells, these settings gave forces within 0.5% of those at 600 eV with the default cores.", "doubts": ["Some of these results are doubtful; see the notes after them."], "charge": {"at_the_core": -1, "in_the_perfect_crystal": -1}, "binding_energy_eV": {"r²SCAN": 0.79, "HSE06": 0.89, "dielectric-dependent r²SCAN hybrid": 0.82}, "agreement": "All find attraction. They span 0.10 eV, or 12% of their mean size.", "by_charge": {"+2": {"r²SCAN at the core": "not calculated", "r²SCAN in the perfect crystal": "leaves holes in a band"}, "0": {"r²SCAN at the core": "4 Ge at 2.43–2.46 Å, 2.0 μB, and metastable, as freeing carriers to a band gains 0.43 eV", "r²SCAN in the perfect crystal": "4 Ge at 2.45 Å, 2.0 μB"}, "−1": {"r²SCAN at the core": "4 Ge at 2.47–2.49 Å, 3.0 μB", "r²SCAN in the perfect crystal": "4 Ge at 2.43–2.46 Å, 3.0 μB", "binding_eV": {"r²SCAN": 0.79, "HSE06": 0.89}}, "−2": {"r²SCAN at the core": "4 Ge at 2.46–2.48 Å, 4.0 μB, and metastable, as freeing carriers to a band gains 0.05 eV", "r²SCAN in the perfect crystal": "4 Ge at 2.43–2.44 Å, 4.0 μB, and metastable, as freeing carriers to a band gains 0.29 eV"}}, "charge_levels": {"about": "Transitions between the charges that count, in eV above the perfect crystal's valence edge, so with no shallow, hydrogen-like ones. HSE06 has only the charges that r²SCAN makes stable in or near its gap, at the core or in the crystal. The core's are given only within the window in which the clean core stays neutral, as judged by the clean array's bands and by opening a bond to trap two carriers.", "r²SCAN": {"crystal's_gap": 0.34, "in_the_perfect_crystal": {"0/−1": 0.32}, "window": [0.09, 0.23], "at_the_core": "none found", "binding_eV_with_the_Fermi_level_at_the_window's_ends": [0.56, 0.7]}, "HSE06": {"crystal's_gap": 0.77, "in_the_perfect_crystal": {"0/−1": 0.36, "−1/−2": 0.74}, "window": [0.11, 0.61], "at_the_core": {"−1/−2": 0.47}, "binding_eV_with_the_Fermi_level_at_the_window's_ends": [0.64, 1.03]}}, "by_place": {"about": "r²SCAN's binding at each unlike place that it relaxed, with the charge 0 there and in the perfect crystal. It leaves out 9 where the defect didn't hold that charge or the other dislocation changed, which may be lower.", "columns": ["x from the core's middle (Å)", "y", "the clean site's volume (% over the crystal's)", "nearest atoms", "binding (eV)"], "rows": [[-3.3, 3.2, -0.9, "4 Ge at 2.43–2.46 Å", 0.03], [11.1, -9.1, 0.1, "4 Ge at 2.45–2.46 Å", 0.01, "between the dislocations"], [-1.0, 4.0, -4.8, "4 Ge at 2.41–2.44 Å", -0.06]]}, "structures_in_r²SCAN": {"about": "Of the main states. Atoms are given in Å from the guest, with z along the line, and at the core y normal to {111}. The crystal's nearest neighbours are 2.46 Å apart. A Löwdin charge depends on its basis, and suits only a comparison of the two places.", "clean_core": {"period_ang": 8.03, "in_8.03_ang_of_line": {"rings_of_3_4_5_or_7_atoms": {"5": 3}, "atoms_without_their_four_usual_neighbours": {}}, "shortest_and_longest_bonds_ang": {"Ge–Ge": [2.41, 2.57]}, "least_and_greatest_bond_angle_deg": [90, 126]}, "at_the_core": {"ang_from_the_core's_middle": 3.0, "side": "away from the extra half-plane (stretched)", "clean_site's_Voronoi_volume_percent_over_the_crystal's": 5.8, "clean_site's_neighbours": {"Ge": 4}, "electron's_potential_energy_at_the_clean_site_over_the_far_atoms'_eV": -0.08, "nearest_atoms": "4 Ge at 2.47–2.49 Å", "ang_off_its_site": 0.15, "host_atoms_that_moved_over_0.3_bonds": 0, "Lowdin_charge_e": 0.79, "moment_added_to_the_cell_muB": 3.0, "guest's_Hirshfeld_moment_muB": 3.41, "charge_correction_eV": 0.04, "atoms": ["Cr 0.00 0.00 0.00", "Ge 0.48 2.34 0.64", "Ge 1.40 -0.76 1.90", "Ge 1.21 -0.96 -1.95", "Ge -2.26 -0.84 -0.65", "Ge -3.43 -0.08 1.39", "Ge 1.53 3.17 -1.48", "Ge 0.23 -0.07 3.96", "Ge 1.29 -3.28 1.85", "Ge 0.17 -0.12 -4.03", "Ge -2.29 -3.31 -0.42", "Ge -1.61 3.40 1.50", "Ge 3.61 -0.14 -1.92", "Ge -2.17 -0.81 3.52", "Ge 1.27 -3.40 -2.15", "Ge 3.76 -0.10 2.11", "Ge 0.55 2.32 -3.62", "Ge -3.57 -0.07 -2.61"]}, "in_the_perfect_crystal": {"nearest_atoms": "4 Ge at 2.43–2.46 Å", "ang_off_its_site": 0.15, "host_atoms_that_moved_over_0.3_bonds": 0, "Lowdin_charge_e": 0.81, "moment_added_to_the_cell_muB": 3.0, "guest's_Hirshfeld_moment_muB": 3.24, "charge_correction_eV": 0.04, "atoms": ["Cr 0.00 0.00 0.00", "Ge 1.35 -0.69 1.91", "Ge -2.32 -0.70 -0.22", "Ge 1.18 -0.70 -2.04", "Ge 0.08 2.45 -0.11", "Ge -3.42 0.07 1.84", "Ge 1.25 -3.15 1.91", "Ge 0.11 0.07 3.89", "Ge -2.28 -3.16 -0.13", "Ge -1.08 3.35 1.87", "Ge 1.22 -3.16 -2.11", "Ge -1.09 3.34 -2.09", "Ge 3.51 0.07 -2.10", "Ge 0.07 0.07 -4.09", "Ge 2.36 3.35 -0.10", "Ge -3.51 0.08 -2.17", "Ge 3.63 0.08 1.97"]}}, "notes_on_the_results": {"doubts": ["Our DFT code warned of gap_may_close in HSE06 and the dielectric-dependent r²SCAN hybrid."]}, "run_times": ["r²SCAN relaxation of the host alone in the dipole's cell, with a search for lower electronic states, in our DFT code (576 atoms): 397 s on 32 vCPUs (AMD EPYC).", "a search of a defect's sites and shapes, with the learned potential PET-OMat, 2 runs (576 atoms): 131 to 529 s each on 16 vCPUs (AMD EPYC, Intel Xeon).", "r²SCAN relaxation of the defect in the dipole's cell, with a search for lower electronic states, in our DFT code, 21 runs (576 atoms): 48 to 60 s each on one H100.", "relaxations with a learned potential, and not DFT, 8 runs (576 atoms): 5 to 14 s each on one shared H100.", "HSE06 single point of the defect in the dipole's cell, with a search for lower electronic states, in our DFT code, 3 runs (576 atoms): 71 to 73 s each on one H100.", "HSE06 single point of the host alone in the dipole's cell, with a search for lower electronic states, in our DFT code (576 atoms): 48 s on one H200.", "r²SCAN relaxation of carriers that the clean core traps, in the dipole's cell, with a search for lower electronic states, in our DFT code, 2 runs (576 atoms): 408 to 462 s each on 32 vCPUs (AMD EPYC).", "dielectric-dependent r²SCAN hybrid single point of the defect in the dipole's cell, with a search for lower electronic states, in our DFT code (576 atoms): 77 s on one H100.", "dielectric-dependent r²SCAN hybrid single point of the host alone in the dipole's cell, with a search for lower electronic states, in our DFT code (576 atoms): 66 s on one H200.", "r²SCAN relaxation of the host alone in the perfect supercell, with a search for lower electronic states, in our DFT code (576 atoms): 359 s on 32 vCPUs (AMD EPYC).", "r²SCAN relaxation of the defect in the perfect supercell, with a search for lower electronic states, in our DFT code, 8 runs (576 atoms): 48 to 122 s each on one H100.", "HSE06 single point of the defect in the perfect supercell, with a search for lower electronic states, in our DFT code, 3 runs (576 atoms): 69 to 145 s each on one H100.", "HSE06 single point of the host alone in the perfect supercell, with a search for lower electronic states, in our DFT code (576 atoms): 46 s on one H200.", "dielectric-dependent r²SCAN hybrid single point of the defect in the perfect supercell, with a search for lower electronic states, in our DFT code (576 atoms): 78 s on one H100.", "dielectric-dependent r²SCAN hybrid single point of the host alone in the perfect supercell, with a search for lower electronic states, in our DFT code (576 atoms): 62 s on one H200."]}